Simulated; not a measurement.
{"formula": "NbPt6Cu5", "space_group": "Cmmm", "property": "orbital make-up of the electronic states", "method": {"name": "r²SCAN, with Löwdin's projections of the states", "program": "our DFT code", "known_error": "In our tests on 61 crystals, our DFT code and VASP agreed within 0.05 eV on a centre and 1 point on a share nine times in ten, but another choice of orbitals often changes a share by 10 to 60% of itself, and typically moves a centre by 0.1 eV, or by 0.3 for an early metal's d and 0.7 for a metal's p."}, "notes": ["Our DFT code projects the states on free atoms' orbitals, made orthogonal by Löwdin's method, and our own script averages over energy, so counts and shares are approximate.", "A shell's centre is the mean energy of the middle 80% of its filled states, over all its element's atoms, and its marks are the means around their 10% and 90% points. Its count includes its share of the bonds, so a formally empty shell has one too.", "Energies are from the Fermi level, and states are counted down to −12 eV, or −17 for Nb 4d. A shell may have gaps between its marks, so its centre is a mean and needn't be a level. Weight in a distant band can pull a mark far out, and the centre too.", "Densities of states are of both spins, and are converged to about 5%, except beside narrow peaks and in dips. Those at the Fermi level are averaged over about 0.1 eV, so beside a steep edge they take in its tail.", "The rest of the states lies in shells that aren't named, such as most elements' outer s, or in no orbital, as between the atoms. Most metals' empty p shells aren't projected on, so their neighbours' counts and shares take in part of that weight.", "These states are calculated without spin–orbit coupling, which would split Pt 5d."], "structure": {"cell": {"a": 3.925, "b": 11.747, "c": 7.266}, "sites": [["Nb", "2a", 0, 0, 0], ["Pt", "4l", 0, 0.5, 0.2481], ["Pt", "8n", 0, 0.1673, 0.2538], ["Cu", "2d", 0, 0, 0.5], ["Cu", "4i", 0, 0.3294, 0], ["Cu", "4j", 0, 0.3368, 0.5]], "relaxed_in": "r²SCAN", "starting_structure": "a calculated one from the Alexandria database"}, "values": {"filled_shells": {"Nb 4d": {"electrons_per_atom": 4.1, "centre_eV": -4.0, "lower_mark_eV": -6.4, "upper_mark_eV": -1.1}, "Pt 5d": {"electrons_per_atom": 9.0, "centre_eV": -3.57, "lower_mark_eV": -5.8, "upper_mark_eV": -1.1}, "Cu 3d": {"electrons_per_atom": 9.7, "centre_eV": -2.59, "lower_mark_eV": -4.5, "upper_mark_eV": -1.2}}, "states_at_the_fermi_level_per_eV_per_atom": 0.35, "mean_states_per_eV_per_atom_in_ranges_from_the_fermi_level": {"−1.5 to 0 eV": 1.05, "−0.3 to 0 eV": 0.39, "0 to 0.3 eV": 0.39, "0 to 1.5 eV": 0.45}, "shares_at_the_fermi_level_percent": {"Pt 5d": 41, "Cu 3d": 17, "Nb 4d": 12, "the rest": 30}, "states_at_the_fermi_level_per_eV_per_atom_of_its_element": {"Nb 4d": 0.5, "Pt 5d": 0.29, "Cu 3d": 0.15}}, "ground_state": {"method": "r²SCAN", "program": "our DFT code", "energy_above_hull_meV_per_atom": 5, "magnetic_order": "none"}, "notes_on_the_results": {"notes": ["Within 1.5 eV of the Fermi level the density of states, per eV and atom and averaged over about 0.1 eV, is highest (1.76) at −1.40 eV. Within 1.5 eV of the Fermi level it is lowest (0.35) at −0.05 eV."]}, "run_times": {"this_property": ["Our DFT code, r²SCAN single point with density of states (12 atoms, 500 k-points, 2,916-point k-mesh for the density of states): 45 s on 16 vCPUs (AMD EPYC)."]}}